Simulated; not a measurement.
{"formula": "YSc6Te8", "space_group": "Fm-3m", "property": "Bader charges", "method": {"name": "r²SCAN+rVV10, with Bader's analysis of the density", "program": "our DFT code", "known_error": "In our tests on over 100 crystals, our DFT code's and VASP's mean charges of an element differed by 0.01 e in the median, and by about 0.3 e at most, in perchlorates, where our DFT code's match a calculation with all the electrons."}, "notes": ["Sites are numbered by element in the order of the structure's list, and are given only where an element's atoms differ by 0.05 e or more.", "A Bader charge is not an oxidation state: in a salt it's usually smaller, and in an alloy it also counts how the atoms share the space.", "Our own script averages the atoms' charges, and gives any maximum of the density on a bond between two like atoms of a non-metal or metalloid to those atoms.", "Electrons between the atoms, as in an electride, count as an atom's unless the density has a maximum there.", "The values leave out spin–orbit coupling."], "caution": "The crystal's structure or ground state is in some doubt; see the notes after the results.", "structure": {"cell": {"a": 11.717}, "sites": [["Y", "4a", 0, 0, 0], ["Sc", "24d", 0, 0.25, 0.25], ["Te", "8c", 0.25, 0.25, 0.25], ["Te", "24e", 0.2609, 0, 0]], "relaxed_in": "r²SCAN+rVV10", "starting_structure": "a calculated one from the Alexandria database"}, "values": {"mean_charges_e": {"Y": 1.73, "Sc": 1.56, "Te": -1.38}, "charges_of_unlike_sites_e": {"Te1": -1.47, "Te2": -1.35}, "mean_basin_volumes_Å3": {"Y": 16.2, "Sc": 12.4, "Te": 38.9}}, "ground_state": {"method": "r²SCAN+rVV10", "program": "our DFT code", "energy_above_hull_meV_per_atom": 47, "magnetic_order": "none", "kind_of_order_is_decided_in_this_method": false}, "notes_on_the_results": {"notes": ["The remaining notes are on the crystal's structure and ground state.", "The magnetic order is undecided, since the lowest states are too close to rank with confidence."]}, "run_times": {"this_property": ["Our DFT code, r²SCAN+rVV10 single point with Bader charges (15 atoms, 6×6×6 k-mesh): 36 s on 4 vCPUs (AMD EPYC)."]}}